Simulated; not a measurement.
{"material": "amorphous P₀.₈Mg₀.₂O₂.₂ on monolayer MoS₂", "family": "amorphous insulators on monolayer channels", "design": {"channel": "MoS2", "host": "P", "guest": "Mg", "share": 0.2, "nitrogen": 0}, "what": "one periodic stack of amorphous P₀.₈Mg₀.₂O₂.₂ and monolayer MoS₂, with two interfaces", "formula": "Mg8Mo12H8O92P32S24", "method": "A stack is periodic, with one perfect trigonal prismatic sheet of 12 formula units between the two faces of a film of the insulator. The film was melted and quenched alone by the learned potential PET-MAD, with every mass set to 25 u, and four hydrogens on each face, which extra anions balance (two H₂O in an oxide). Restraints kept it within 21 Å, the anions apart, and each hydrogen on an anion near its face. That potential, with D3's dispersion, laid the sheet on the film and set the stack's height. Then r²SCAN+rVV10 relaxed its atoms for up to about eight steps at Γ, and r²SCAN at one other k-point lined up the sheet and the film's middle by the potentials at their atoms. The insulator's edges are medians over 5 cells of the glass alone, which PET-MAD quenched and r²SCAN relaxed. They are from PBE0 with 1/ε∞ of exact exchange, in one snapshot of PET-MAD's zero-point and 300 K vibrations. The sheet is cut from the 2H crystal, as r²SCAN+rVV10 relaxes that. Its edges are the free sheet's in HSE06, each moved as spin–orbit coupling moves r²SCAN's. The code is our DFT code, but for the crystal, the spin–orbit shifts and the glass's ε∞, which are VASP's.", "check_against_measurements": {"summary": "This method failed its check, against 20 barriers for holes by photoemission on MoS₂ and WS₂ of one or more layers. A change of insulator was 1.31 eV off (root mean square), where 0.5 was allowed and predicting no change gives 1.28. The values were 1.0 eV off, and the worst, one each of TiO₂ and ZnO, 2.5 eV. Three changes of channel on silica were 0.95 eV off, against 0.57. Six conduction edges by internal photoemission were from 0.4 eV too low to 1.4 eV too high. These figures are from before hydrogen was tethered to the anions in the melt. The channel's gap, which the barrier for electrons subtracts, is unchecked, as are the density, the permittivity and the bonds.", "properties": {}}, "caveats": ["The barriers rest on the dipoles of the film's faces, which the potential and the assumed amount of hydrogen set, and the standard errors leave that out. The potential feels no long-range field, and nothing keeps a film unpolarised. So a stack's barriers are for the film's middle, between faces whose own can differ by 2 eV. An insulator that is grown on a sheet may meet it quite differently, and its screening of the sheet's gap isn't included.", "A stack has a gap if r²SCAN gives it over 0.3 eV at its one k-point. The others are averaged in, and the mean is unsound if they are the majority.", "By our own rule, a cell is partly crystallised if its cations' strongest Bragg peak is over half a perfect crystal's. Glassy ones have 0.15 to 0.4 of it, and some lie between.", "The hybrid's gaps of these glasses can miss those of real films by about 2 eV either way. Silica's is 9.9 eV against a measured 8.9 (Afanas'ev and Stesmans, 2000).", "The quick quench leaves defects in some films, such as molecules of water, or silicon with under four anions."], "this_stack": {"electron_barrier_ev": 4.203, "hole_barrier_ev": 2.887, "r2scan_gap_at_one_k_point_ev": 2.133}, "mean_of_all_stacks": {"electron_barrier_ev": 2.869, "hole_barrier_ev": 4.214, "percent_with_a_gap": 75.0}, "partly_crystallised": false, "strongest_bragg_peak_of_the_cations": 0.172, "closest_pair_across_without_hydrogen": {"atoms": "S–O", "angstrom": 2.95}, "hydrogens_on_no_anion": 0, "oxygens_with_two_or_more_hydrogens": 1, "quench_ps": 15.0, "structure_from_learned_potential": {"lattice_angstrom": [[11.0, 0.0, 0.0], [-5.5, 9.526, 0.0], [0.0, 0.0, 27.786]], "sites_fractional": [["Mo", 0.1591, 0.6648, 0.0521], ["S", 0.825, 0.3311, 0.9969], ["S", 0.8256, 0.3316, 0.1091], ["Mo", 0.3259, 0.9983, 0.0522], ["S", 0.9904, 0.6634, 0.9964], ["S", 0.9935, 0.6659, 0.1078], ["Mo", 0.1584, 0.1652, 0.0525], ["S", 0.8239, 0.8318, 0.9964], ["S", 0.8266, 0.8326, 0.1085], ["Mo", 0.3265, 0.4986, 0.0527], ["S", 0.9915, 0.1649, 0.9967], ["S", 0.992, 0.1648, 0.1087], ["Mo", 0.493, 0.8321, 0.0526], ["S", 0.1585, 0.4958, 0.9974], ["S", 0.1589, 0.4988, 0.1083], ["Mo", 0.4917, 0.3315, 0.0533], ["S", 0.159, 0.9988, 0.9961], ["S", 0.1574, 0.9961, 0.1074], ["Mo", 0.6584, 0.6656, 0.0531], ["S", 0.3265, 0.3321, 0.9969], ["S", 0.325, 0.3324, 0.1087], ["Mo", 0.8255, 0.9986, 0.0526], ["S", 0.4926, 0.6654, 0.9967], ["S", 0.4914, 0.6656, 0.1087], ["Mo", 0.6594, 0.165, 0.053], ["S", 0.3269, 0.8324, 0.9965], ["S", 0.3252, 0.8317, 0.1083], ["Mo", 0.825, 0.4974, 0.053], ["S", 0.4935, 0.1662, 0.997], ["S", 0.4916, 0.1641, 0.1088], ["Mo", 0.991, 0.8309, 0.0517], ["S", 0.6574, 0.4985, 0.9978], ["S", 0.659, 0.4988, 0.1093], ["Mo", 0.991, 0.3303, 0.0529], ["S", 0.6596, 0.9995, 0.9967], ["S", 0.6595, 0.9987, 0.1087], ["O", 0.8784, 0.4602, 0.7459], ["O", 0.6056, 0.4868, 0.6145], ["O", 0.9613, 0.5994, 0.8528], ["O", 0.3504, 0.0351, 0.5016], ["O", 0.6976, 0.5466, 0.3653], ["Mg", 0.0665, 0.5216, 0.6234], ["O", 0.9651, 0.8529, 0.7878], ["O", 0.4722, 0.2819, 0.3296], ["O", 0.5877, 0.6313, 0.7282], ["O", 0.5148, 0.151, 0.4007], ["P", 0.3263, 0.9645, 0.3132], ["P", 0.4453, 0.5048, 0.7275], ["P", 0.6097, 0.5899, 0.2546], ["P", 0.8023, 0.4749, 0.8485], ["P", 0.5641, 0.4008, 0.6572], ["O", 0.105, 0.4772, 0.8335], ["O", 0.4165, 0.1412, 0.8299], ["P", 0.8074, 0.6744, 0.334], ["O", 0.0093, 0.2444, 0.4541], ["O", 0.4283, 0.7783, 0.2245], ["O", 0.9148, 0.638, 0.2133], ["O", 0.2925, 0.6901, 0.7552], ["P", 0.8528, 0.149, 0.4543], ["O", 0.0671, 0.9262, 0.7025], ["O", 0.5484, 0.0132, 0.8405], ["O", 0.4239, 0.7366, 0.5694], ["O", 0.8992, 0.3009, 0.5921], ["Mg", 0.8064, 0.2598, 0.7713], ["P", 0.0108, 0.2593, 0.6034], ["O", 0.3159, 0.398, 0.4634], ["P", 0.8331, 0.5249, 0.2514], ["P", 0.4916, 0.0817, 0.8036], ["O", 0.9583, 0.4513, 0.3696], ["O", 0.2064, 0.7476, 0.8291], ["O", 0.9297, 0.1162, 0.6371], ["O", 0.4781, 0.408, 0.8623], ["O", 0.5261, 0.4034, 0.4258], ["O", 0.3142, 0.6045, 0.2909], ["O", 0.7601, 0.4194, 0.4257], ["P", 0.1655, 0.0926, 0.7092], ["P", 0.6229, 0.5273, 0.8666], ["O", 0.442, 0.295, 0.5061], ["P", 0.1188, 0.2699, 0.2699], ["Mg", 0.6401, 0.8267, 0.727], ["O", 0.1061, 0.1205, 0.2797], ["O", 0.4426, 0.3959, 0.6893], ["O", 0.5067, 0.7322, 0.4411], ["O", 0.3325, 0.1492, 0.5795], ["O", 0.9027, 0.8016, 0.3591], ["P", 0.8472, 0.5191, 0.7025], ["P", 0.106, 0.5984, 0.8549], ["O", 0.7959, 0.2084, 0.4085], ["O", 0.2276, 0.1304, 0.2024], ["P", 0.4234, 0.7947, 0.4597], ["O", 0.7059, 0.2938, 0.3438], ["O", 0.1552, 0.2405, 0.8371], ["O", 0.7796, 0.1701, 0.4961], ["P", 0.9977, 0.809, 0.7428], ["O", 0.0677, 0.1552, 0.7134], ["O", 0.8467, 0.4002, 0.2492], ["P", 0.8199, 0.346, 0.3862], ["O", 0.1175, 0.3735, 0.6354], ["O", 0.6053, 0.8569, 0.7921], ["O", 0.8028, 0.9979, 0.4419], ["O", 0.3644, 0.9412, 0.7742], ["P", 0.2491, 0.7899, 0.7759], ["P", 0.3809, 0.3112, 0.4548], ["O", 0.6921, 0.9212, 0.8777], ["O", 0.3692, 0.859, 0.4254], ["P", 0.3614, 0.5047, 0.3164], ["P", 0.3521, 0.1104, 0.6318], ["O", 0.46, 0.4909, 0.2761], ["O", 0.8746, 0.2106, 0.7134], ["O", 0.8216, 0.9564, 0.7055], ["O", 0.2211, 0.3588, 0.3124], ["Mg", 0.7015, 0.8004, 0.4604], ["P", 0.6841, 0.5076, 0.4212], ["O", 0.5147, 0.9048, 0.5015], ["O", 0.6574, 0.7963, 0.5295], ["O", 0.5449, 0.8306, 0.3089], ["O", 0.2358, 0.1378, 0.6585], ["O", 0.3356, 0.9746, 0.6431], ["O", 0.88, 0.679, 0.7166], ["O", 0.6346, 0.9755, 0.5818], ["O", 0.7197, 0.5319, 0.8181], ["O", 0.6804, 0.4363, 0.6975], ["O", 0.1189, 0.7661, 0.7476], ["O", 0.3337, 0.5374, 0.7028], ["O", 0.877, 0.6058, 0.3019], ["O", 0.7949, 0.3422, 0.8359], ["P", 0.5705, 0.8565, 0.5472], ["O", 0.2546, 0.4877, 0.5443], ["P", 0.9095, 0.1076, 0.6925], ["O", 0.4879, 0.0655, 0.3152], ["O", 0.2602, 0.1308, 0.7508], ["O", 0.247, 0.9452, 0.3576], ["O", 0.499, 0.2358, 0.6511], ["Mg", 0.3316, 0.014, 0.428], ["P", 0.5374, 0.2063, 0.3508], ["O", 0.7379, 0.6342, 0.4514], ["P", 0.1519, 0.0332, 0.2456], ["P", 0.3338, 0.6798, 0.6968], ["O", 0.1637, 0.6458, 0.9061], ["O", 0.1755, 0.3244, 0.2215], ["P", 0.6723, 0.9735, 0.8281], ["Mg", 0.3428, 0.2669, 0.8127], ["O", 0.1612, 0.6446, 0.5689], ["P", 0.4298, 0.1607, 0.5321], ["O", 0.5684, 0.2011, 0.5535], ["O", 0.5948, 0.1612, 0.7652], ["O", 0.7062, 0.6902, 0.2963], ["O", 0.0568, 0.2086, 0.5609], ["O", 0.4771, 0.801, 0.6906], ["Mg", 0.7241, 0.1706, 0.5596], ["P", 0.2755, 0.6317, 0.5446], ["Mg", 0.1472, 0.3255, 0.5036], ["O", 0.6561, 0.6675, 0.8823], ["O", 0.9136, 0.53, 0.6555], ["O", 0.9722, 0.2452, 0.2825], ["O", 0.8011, 0.1051, 0.8125], ["P", 0.4171, 0.7701, 0.2806], ["O", 0.6698, 0.4871, 0.2462], ["O", 0.3089, 0.8252, 0.29], ["O", 0.6057, 0.6681, 0.2128], ["O", 0.3836, 0.4281, 0.7727], ["O", 0.2896, 0.6851, 0.4905], ["O", 0.2128, 0.6595, 0.6687], ["O", 0.0322, 0.8937, 0.2354], ["O", 0.2957, 0.1734, 0.4311], ["O", 0.2766, 0.0261, 0.2708], ["O", 0.7246, 0.4757, 0.8961], ["O", 0.4216, 0.5414, 0.3637], ["H", 0.2193, 0.2183, 0.2027], ["H", 0.4959, 0.75, 0.2135], ["H", 0.94, 0.3091, 0.2706], ["H", 0.962, 0.7415, 0.2222], ["H", 0.6727, 0.8224, 0.8784], ["H", 0.145, 0.3234, 0.8357], ["H", 0.1564, 0.5751, 0.9296], ["H", 0.0621, 0.1615, 0.8323]]}, "structure_after_r2scan": {"lattice_angstrom": [[11.0, 0.0, 0.0], [-5.5, 9.526, 0.0], [0.0, 0.0, 27.786]], "sites_fractional": [["Mo", 0.073, 0.6294, 0.0511], ["S", 0.7394, 0.2949, 0.9945], ["S", 0.7393, 0.2953, 0.1072], ["Mo", 0.2397, 0.9622, 0.0509], ["S", 0.9066, 0.6281, 0.9943], ["S", 0.9056, 0.6289, 0.1068], ["Mo", 0.0728, 0.1286, 0.0508], ["S", 0.7392, 0.7953, 0.9943], ["S", 0.7406, 0.796, 0.1067], ["Mo", 0.2407, 0.4622, 0.051], ["S", 0.9062, 0.1285, 0.9946], ["S", 0.9061, 0.128, 0.1072], ["Mo", 0.4063, 0.7954, 0.0511], ["S", 0.0721, 0.4605, 0.9959], ["S", 0.073, 0.4618, 0.1071], ["Mo", 0.4063, 0.2952, 0.051], ["S", 0.0734, 0.9624, 0.9943], ["S", 0.0715, 0.9606, 0.1066], ["Mo", 0.5732, 0.6292, 0.0509], ["S", 0.2401, 0.2955, 0.9946], ["S", 0.2398, 0.2954, 0.1069], ["Mo", 0.7398, 0.962, 0.0506], ["S", 0.4067, 0.6292, 0.9947], ["S", 0.4068, 0.6288, 0.1073], ["Mo", 0.573, 0.1286, 0.0508], ["S", 0.2402, 0.7961, 0.995], ["S", 0.2396, 0.7957, 0.1074], ["Mo", 0.7396, 0.4619, 0.0507], ["S", 0.4063, 0.1288, 0.9946], ["S", 0.4067, 0.1286, 0.1071], ["Mo", 0.906, 0.795, 0.0502], ["S", 0.5722, 0.4622, 0.9951], ["S", 0.5732, 0.4622, 0.1072], ["Mo", 0.9051, 0.294, 0.0511], ["S", 0.5724, 0.9616, 0.9946], ["S", 0.5735, 0.9622, 0.1071], ["O", 0.8703, 0.4657, 0.7463], ["O", 0.6508, 0.4704, 0.6003], ["O", 0.9358, 0.5876, 0.8539], ["O", 0.3631, 0.0333, 0.5016], ["O", 0.7371, 0.5563, 0.3692], ["Mg", 0.0796, 0.5231, 0.6243], ["O", 0.9658, 0.8535, 0.785], ["O", 0.5096, 0.2976, 0.331], ["O", 0.6088, 0.6538, 0.7245], ["O", 0.5442, 0.1555, 0.4001], ["P", 0.3681, 0.98, 0.3096], ["P", 0.476, 0.5192, 0.7175], ["P", 0.6724, 0.6202, 0.258], ["P", 0.7739, 0.4713, 0.8471], ["P", 0.5868, 0.4151, 0.6464], ["O", 0.0552, 0.4565, 0.8179], ["O", 0.4438, 0.1658, 0.827], ["P", 0.852, 0.6922, 0.3417], ["O", 0.0349, 0.2505, 0.4574], ["O", 0.4799, 0.7935, 0.2213], ["O", 0.9898, 0.6651, 0.2226], ["O", 0.2958, 0.6929, 0.7597], ["P", 0.8784, 0.1551, 0.4572], ["O", 0.0696, 0.9304, 0.6993], ["O", 0.5665, 0.0288, 0.8431], ["O", 0.4533, 0.7454, 0.5728], ["O", 0.9279, 0.3149, 0.5913], ["Mg", 0.8197, 0.2731, 0.7727], ["P", 0.0361, 0.2693, 0.6039], ["O", 0.341, 0.4012, 0.4623], ["P", 0.8963, 0.553, 0.2593], ["P", 0.5067, 0.0887, 0.804], ["O", 0.9903, 0.4598, 0.3754], ["O", 0.1827, 0.7291, 0.83], ["O", 0.9464, 0.128, 0.6377], ["O", 0.4543, 0.4225, 0.8552], ["O", 0.5554, 0.408, 0.4274], ["O", 0.3713, 0.6316, 0.2916], ["O", 0.7873, 0.4226, 0.4299], ["P", 0.1711, 0.0946, 0.7079], ["P", 0.6012, 0.5346, 0.863], ["O", 0.461, 0.2944, 0.5063], ["P", 0.1724, 0.2962, 0.2757], ["Mg", 0.6474, 0.8448, 0.7281], ["O", 0.1602, 0.1473, 0.2869], ["O", 0.4777, 0.4586, 0.6648], ["O", 0.5368, 0.7377, 0.4469], ["O", 0.3427, 0.1495, 0.5789], ["O", 0.9383, 0.8138, 0.3709], ["P", 0.8512, 0.524, 0.7005], ["P", 0.0726, 0.572, 0.849], ["O", 0.823, 0.2127, 0.4108], ["O", 0.2244, 0.121, 0.2024], ["P", 0.454, 0.803, 0.4633], ["O", 0.741, 0.306, 0.3465], ["O", 0.1634, 0.2575, 0.8227], ["O", 0.8047, 0.1789, 0.4983], ["P", 0.0043, 0.8142, 0.7402], ["O", 0.078, 0.1618, 0.7145], ["O", 0.9051, 0.4254, 0.2589], ["P", 0.8504, 0.3535, 0.3901], ["O", 0.142, 0.3815, 0.6365], ["O", 0.6234, 0.8715, 0.7947], ["O", 0.8289, 0.0036, 0.446], ["O", 0.3624, 0.9393, 0.7845], ["P", 0.247, 0.7896, 0.7798], ["P", 0.4064, 0.3146, 0.4541], ["O", 0.7127, 0.9396, 0.8799], ["O", 0.4031, 0.8671, 0.4278], ["P", 0.4232, 0.5353, 0.3171], ["P", 0.3608, 0.1184, 0.6324], ["O", 0.5183, 0.5186, 0.2762], ["O", 0.893, 0.2292, 0.7134], ["O", 0.8288, 0.9719, 0.7058], ["O", 0.2833, 0.3893, 0.3156], ["Mg", 0.7331, 0.8059, 0.4653], ["P", 0.7137, 0.5129, 0.4246], ["O", 0.5429, 0.9147, 0.5053], ["O", 0.6893, 0.8097, 0.5346], ["O", 0.5994, 0.8643, 0.3049], ["O", 0.2422, 0.146, 0.6575], ["O", 0.3463, 0.9851, 0.6465], ["O", 0.8924, 0.6864, 0.7117], ["O", 0.661, 0.9872, 0.5857], ["O", 0.7031, 0.5394, 0.816], ["O", 0.6864, 0.4535, 0.6923], ["O", 0.1292, 0.7772, 0.7465], ["O", 0.3453, 0.543, 0.7101], ["O", 0.9308, 0.6326, 0.3102], ["O", 0.7601, 0.3362, 0.8339], ["P", 0.5994, 0.8677, 0.5511], ["O", 0.2921, 0.4973, 0.5455], ["P", 0.9226, 0.122, 0.693], ["O", 0.5285, 0.0852, 0.3131], ["O", 0.2627, 0.1214, 0.7498], ["O", 0.2858, 0.9511, 0.3538], ["O", 0.5019, 0.2484, 0.6522], ["Mg", 0.3598, 0.018, 0.4262], ["P", 0.5723, 0.2187, 0.3512], ["O", 0.7641, 0.6367, 0.456], ["P", 0.1795, 0.0451, 0.2513], ["P", 0.3369, 0.6808, 0.702], ["O", 0.1368, 0.5906, 0.8995], ["O", 0.221, 0.3436, 0.2261], ["P", 0.6907, 0.9897, 0.8303], ["Mg", 0.3503, 0.2706, 0.8052], ["O", 0.19, 0.6467, 0.5719], ["P", 0.4429, 0.158, 0.5325], ["O", 0.5776, 0.1921, 0.5556], ["O", 0.6023, 0.1448, 0.762], ["O", 0.7582, 0.7135, 0.3026], ["O", 0.0844, 0.2174, 0.5625], ["O", 0.4763, 0.8066, 0.6945], ["Mg", 0.7464, 0.181, 0.5612], ["P", 0.3064, 0.6386, 0.5474], ["Mg", 0.1779, 0.3346, 0.505], ["O", 0.6384, 0.6743, 0.8804], ["O", 0.9207, 0.5232, 0.6556], ["O", 0.0298, 0.2748, 0.2917], ["O", 0.8191, 0.1218, 0.8143], ["P", 0.4706, 0.7948, 0.2773], ["O", 0.7355, 0.5199, 0.2501], ["O", 0.3589, 0.847, 0.2841], ["O", 0.6751, 0.7034, 0.2167], ["O", 0.4346, 0.408, 0.754], ["O", 0.3186, 0.6959, 0.494], ["O", 0.2128, 0.6525, 0.6741], ["O", 0.055, 0.9046, 0.2514], ["O", 0.3246, 0.1786, 0.4291], ["O", 0.3168, 0.0431, 0.2678], ["O", 0.6917, 0.4718, 0.8935], ["O", 0.4879, 0.577, 0.3638], ["H", 0.2335, 0.2171, 0.2031], ["H", 0.5544, 0.7732, 0.2117], ["H", 0.9966, 0.3388, 0.28], ["H", 0.0204, 0.7665, 0.2317], ["H", 0.6805, 0.8372, 0.8811], ["H", 0.152, 0.3393, 0.8252], ["H", 0.092, 0.5162, 0.9243], ["H", 0.0694, 0.1804, 0.8172]]}, "definitions": "The barrier for holes is the channel's valence edge less the insulator's, and that for electrons is the insulator's conduction edge less the channel's. By our own rule, the glass's valence edge passes over one filled level for every 20 anions, which in oxides usually puts it 0.2 to 0.7 eV under the highest, and with nitrogen can put it further. Its conduction edge passes over up to as many empty levels that are spread over fewer than ten atoms.", "run_times": ["r²SCAN and HSE06 on the channel in our DFT code, 2 runs (3 to 12 atoms): 8 to 30 s each on 16 vCPUs (AMD EPYC, Intel Xeon).", "melt, quench and vibrations of the glass with PET-MAD, 6 runs (112 atoms): 2,535 to 2,893 s each on 4 vCPUs (AMD EPYC).", "r²SCAN relaxation of the glass in our DFT code, with no result: 626 s on 16 vCPUs (AMD EPYC).", "r²SCAN relaxation of the glass in our DFT code, 5 runs (112 atoms): 201 to 725 s each on 16 vCPUs (AMD EPYC).", "levels of the glass in our DFT code, once with HSE06 and twice with dielectric-dependent PBE0, 5 runs (112 atoms): 288 to 422 s each on 16 vCPUs (AMD EPYC).", "melt and quench of the film with PET-MAD, 16 runs (140 atoms): 1,125 to 2,765 s each on 4 vCPUs (AMD EPYC, Intel Xeon).", "relaxation of the sheet on the film with PET-MAD and D3, 16 runs (176 atoms): 482 to 892 s each on 4 vCPUs (AMD EPYC).", "r²SCAN+rVV10 relaxation of the stack in our DFT code, 16 runs (176 atoms): 70 to 193 s each on 16 vCPUs (AMD EPYC, Intel Xeon)."]}